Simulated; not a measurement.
{"material": "amorphous Be₀.₆Mg₀.₄O₀.₇₃N₀.₁₈ on monolayer MoS₂", "family": "amorphous insulators on monolayer channels", "design": {"channel": "MoS2", "host": "Be", "guest": "Mg", "share": 0.4, "nitrogen": 0.2}, "what": "one periodic stack of amorphous Be₀.₆Mg₀.₄O₀.₇₃N₀.₁₈ and monolayer MoS₂, with two interfaces", "formula": "Be51Mg34Mo12H8N16O65S24", "method": "A stack is periodic, with one perfect trigonal prismatic sheet of 12 formula units between the two faces of a film of the insulator. The film was melted and quenched alone by the learned potential PET-MAD, with every mass set to 25 u, and four hydrogens on each face, which extra anions balance (two H₂O in an oxide). Restraints kept it within 21 Å, the anions apart, and each hydrogen on an anion near its face. That potential, with D3's dispersion, laid the sheet on the film and set the stack's height. Then r²SCAN+rVV10 relaxed its atoms for up to about eight steps at Γ, and r²SCAN at one other k-point lined up the sheet and the film's middle by the potentials at their atoms. The insulator's edges are medians over 6 cells of the glass alone, which PET-MAD quenched and r²SCAN relaxed. They are from PBE0 with 1/ε∞ of exact exchange, in one snapshot of PET-MAD's zero-point and 300 K vibrations. The sheet is cut from the 2H crystal, as r²SCAN+rVV10 relaxes that. Its edges are the free sheet's in HSE06, each moved as spin–orbit coupling moves r²SCAN's. The code is our DFT code, but for the crystal, the spin–orbit shifts and the glass's ε∞, which are VASP's.", "check_against_measurements": {"summary": "This method failed its check, against 20 barriers for holes by photoemission on MoS₂ and WS₂ of one or more layers. A change of insulator was 1.31 eV off (root mean square), where 0.5 was allowed and predicting no change gives 1.28. The values were 1.0 eV off, and the worst, one each of TiO₂ and ZnO, 2.5 eV. Three changes of channel on silica were 0.95 eV off, against 0.57. Six conduction edges by internal photoemission were from 0.4 eV too low to 1.4 eV too high. These figures are from before hydrogen was tethered to the anions in the melt. The channel's gap, which the barrier for electrons subtracts, is unchecked, as are the density, the permittivity and the bonds.", "properties": {}}, "caveats": ["The barriers rest on the dipoles of the film's faces, which the potential and the assumed amount of hydrogen set, and the standard errors leave that out. The potential feels no long-range field, and nothing keeps a film unpolarised. So a stack's barriers are for the film's middle, between faces whose own can differ by 2 eV. An insulator that is grown on a sheet may meet it quite differently, and its screening of the sheet's gap isn't included.", "A stack has a gap if r²SCAN gives it over 0.3 eV at its one k-point. The others are averaged in, and the mean is unsound if they are the majority.", "By our own rule, a cell is partly crystallised if its cations' strongest Bragg peak is over half a perfect crystal's. Glassy ones have 0.15 to 0.4 of it, and some lie between.", "The hybrid's gaps of these glasses can miss those of real films by about 2 eV either way. Silica's is 9.9 eV against a measured 8.9 (Afanas'ev and Stesmans, 2000).", "The quick quench leaves defects in some films, such as molecules of water, or silicon with under four anions."], "this_stack": {"electron_barrier_ev": 3.302, "hole_barrier_ev": -0.015, "r2scan_gap_at_one_k_point_ev": 0.16}, "mean_of_all_stacks": {"electron_barrier_ev": 3.146, "hole_barrier_ev": 0.142, "percent_with_a_gap": 62.5}, "partly_crystallised": false, "strongest_bragg_peak_of_the_cations": 0.121, "closest_pair_across_without_hydrogen": {"atoms": "S–O", "angstrom": 2.94}, "hydrogens_on_no_anion": 0, "quench_ps": 15.6, "structure_from_learned_potential": {"lattice_angstrom": [[11.0, 0.0, 0.0], [-5.5, 9.526, 0.0], [0.0, 0.0, 25.091]], "sites_fractional": [["Mo", 0.1471, 0.659, 0.0635], ["S", 0.8133, 0.3247, 0.0013], ["S", 0.8141, 0.3247, 0.1256], ["Mo", 0.3153, 0.993, 0.0638], ["S", 0.9804, 0.659, 0.002], ["S", 0.9811, 0.6568, 0.1262], ["Mo", 0.1471, 0.1576, 0.064], ["S", 0.8127, 0.8252, 0.0062], ["S", 0.8146, 0.8244, 0.1276], ["Mo", 0.316, 0.4913, 0.0633], ["S", 0.9778, 0.1545, 0.0026], ["S", 0.9823, 0.1601, 0.1265], ["Mo", 0.4822, 0.8252, 0.0646], ["S", 0.1476, 0.4911, 0.0014], ["S", 0.145, 0.4885, 0.123], ["Mo", 0.4821, 0.3246, 0.0637], ["S", 0.1468, 0.9903, 0.0023], ["S", 0.1495, 0.9931, 0.1263], ["Mo", 0.6473, 0.6563, 0.0653], ["S", 0.3154, 0.3245, 0.002], ["S", 0.3154, 0.3253, 0.1256], ["Mo", 0.814, 0.9924, 0.0661], ["S", 0.4835, 0.6594, 0.0023], ["S", 0.4813, 0.6573, 0.126], ["Mo", 0.6474, 0.1586, 0.0639], ["S", 0.3161, 0.8259, 0.0021], ["S", 0.3145, 0.8268, 0.1258], ["Mo", 0.8145, 0.4913, 0.0639], ["S", 0.4814, 0.158, 0.0016], ["S", 0.4814, 0.1592, 0.1257], ["Mo", 0.9816, 0.8244, 0.0652], ["S", 0.6488, 0.4926, 0.0021], ["S", 0.6477, 0.4895, 0.1264], ["Mo", 0.978, 0.3219, 0.063], ["S", 0.6489, 0.9914, 0.0028], ["S", 0.6467, 0.993, 0.127], ["Mg", 0.4339, 0.1819, 0.8012], ["Be", 0.6167, 0.109, 0.4792], ["Be", 0.1872, 0.1451, 0.618], ["O", 0.9042, 0.5363, 0.4438], ["O", 0.1633, 0.5074, 0.3468], ["Be", 0.61, 0.3294, 0.2911], ["Be", 0.4431, 0.8496, 0.635], ["O", 0.6045, 0.8597, 0.6303], ["Mg", 0.1643, 0.6532, 0.8391], ["Be", 0.2097, 0.394, 0.6301], ["Be", 0.2983, 0.8894, 0.3348], ["Be", 0.934, 0.9398, 0.8355], ["Mg", 0.2567, 0.39, 0.333], ["Be", 0.0793, 0.8344, 0.3175], ["O", 0.0626, 0.0007, 0.7353], ["N", 0.2423, 0.1045, 0.4342], ["N", 0.5864, 0.5757, 0.6405], ["Be", 0.5683, 0.5233, 0.5763], ["Mg", 0.8188, 0.6389, 0.3131], ["O", 0.4669, 0.2454, 0.2569], ["Mg", 0.6555, 0.9632, 0.7149], ["O", 0.4668, 0.5502, 0.5407], ["Be", 0.4925, 0.9129, 0.8175], ["Be", 0.5943, 0.7249, 0.6563], ["O", 0.0286, 0.4513, 0.8449], ["O", 0.6935, 0.7344, 0.3378], ["Mg", 0.8587, 0.3313, 0.4565], ["N", 0.1978, 0.8266, 0.4943], ["O", 0.0882, 0.6587, 0.7654], ["Be", 0.7983, 0.897, 0.3397], ["Be", 0.6735, 0.6173, 0.6957], ["Mg", 0.6618, 0.2608, 0.6958], ["N", 0.9914, 0.7707, 0.3764], ["Be", 0.0363, 0.9153, 0.6093], ["O", 0.6798, 0.6921, 0.4547], ["O", 0.8636, 0.7944, 0.7963], ["Mg", 0.2772, 0.8081, 0.7453], ["O", 0.161, 0.8077, 0.8802], ["Be", 0.1871, 0.5619, 0.5744], ["O", 0.8935, 0.2891, 0.3795], ["O", 0.3342, 0.6108, 0.4559], ["O", 0.452, 0.7183, 0.2985], ["Be", 0.0245, 0.6503, 0.5878], ["O", 0.1336, 0.2247, 0.8931], ["O", 0.4343, 0.9928, 0.299], ["O", 0.9336, 0.5281, 0.3354], ["Be", 0.8415, 0.3619, 0.3403], ["O", 0.6362, 0.9361, 0.7961], ["Be", 0.3135, 0.4309, 0.5359], ["N", 0.1261, 0.3337, 0.7695], ["Be", 0.1827, 0.0034, 0.7001], ["Be", 0.2677, 0.1098, 0.3722], ["O", 0.4512, 0.9954, 0.6094], ["O", 0.8676, 0.1793, 0.5919], ["O", 0.7937, 0.5947, 0.7136], ["Mg", 0.4736, 0.2051, 0.4313], ["Be", 0.4684, 0.3866, 0.2681], ["Be", 0.6795, 0.7795, 0.4063], ["Mg", 0.616, 0.0856, 0.3429], ["O", 0.5602, 0.8137, 0.3934], ["O", 0.5616, 0.0892, 0.4201], ["Mg", 0.3548, 0.8086, 0.2583], ["Be", 0.8636, 0.5185, 0.6842], ["N", 0.6119, 0.4735, 0.3087], ["O", 0.0175, 0.7848, 0.5741], ["O", 0.0461, 0.5473, 0.5527], ["Be", 0.0655, 0.8744, 0.8788], ["O", 0.8574, 0.0773, 0.6948], ["Mg", 0.932, 0.2749, 0.6615], ["Mg", 0.9072, 0.1206, 0.4011], ["O", 0.3818, 0.4785, 0.7426], ["Be", 0.2246, 0.4268, 0.7211], ["O", 0.1797, 0.0107, 0.6406], ["Be", 0.6176, 0.1768, 0.8521], ["Mg", 0.1863, 0.8897, 0.4224], ["Be", 0.2819, 0.3567, 0.7837], ["O", 0.862, 0.1251, 0.4779], ["Mg", 0.8072, 0.6651, 0.6039], ["Be", 0.1976, 0.1656, 0.8535], ["O", 0.1775, 0.7505, 0.3002], ["O", 0.5792, 0.2934, 0.8539], ["O", 0.6513, 0.5785, 0.8577], ["O", 0.364, 0.758, 0.8076], ["O", 0.4385, 0.5064, 0.3711], ["Be", 0.0982, 0.5967, 0.3231], ["Mg", 0.8659, 0.8578, 0.7188], ["O", 0.4894, 0.255, 0.72], ["O", 0.2579, 0.2888, 0.6455], ["Be", 0.5134, 0.3951, 0.3686], ["O", 0.3119, 0.8266, 0.3882], ["Mg", 0.5287, 0.7601, 0.5517], ["Mg", 0.0254, 0.2749, 0.8442], ["Be", 0.9466, 0.613, 0.3907], ["N", 0.9051, 0.8365, 0.8899], ["Be", 0.6759, 0.4464, 0.8482], ["Be", 0.7649, 0.0651, 0.8203], ["Mg", 0.0202, 0.2204, 0.5347], ["Mg", 0.8107, 0.4094, 0.5717], ["Be", 0.5657, 0.5816, 0.3304], ["Be", 0.4346, 0.0879, 0.7176], ["Be", 0.7944, 0.7994, 0.495], ["O", 0.3635, 0.4426, 0.2654], ["Mg", 0.8243, 0.9825, 0.6133], ["Mg", 0.0408, 0.4639, 0.751], ["O", 0.4841, 0.0376, 0.8394], ["Mg", 0.4734, 0.526, 0.4551], ["Be", 0.8697, 0.3874, 0.8423], ["Be", 0.0609, 0.3809, 0.3897], ["O", 0.2958, 0.6314, 0.2228], ["Mg", 0.9079, 0.6441, 0.7785], ["O", 0.9074, 0.5621, 0.628], ["O", 0.9422, 0.8276, 0.4794], ["Be", 0.163, 0.9989, 0.779], ["O", 0.7549, 0.8747, 0.537], ["Be", 0.3794, 0.5888, 0.2592], ["Mg", 0.2519, 0.1479, 0.5143], ["Be", 0.7364, 0.9891, 0.5037], ["O", 0.1218, 0.005, 0.8386], ["Be", 0.7914, 0.7242, 0.8506], ["O", 0.889, 0.8559, 0.6395], ["O", 0.2203, 0.9905, 0.3301], ["Mg", 0.3536, 0.6612, 0.3774], ["N", 0.5728, 0.9578, 0.5113], ["Be", 0.2185, 0.4563, 0.463], ["Be", 0.2046, 0.2327, 0.4325], ["Mg", 0.4661, 0.6892, 0.7584], ["O", 0.6431, 0.2574, 0.6183], ["O", 0.0699, 0.4255, 0.4521], ["Mg", 0.7332, 0.5333, 0.4693], ["Be", 0.3937, 0.1188, 0.2977], ["Be", 0.4834, 0.1493, 0.6016], ["N", 0.2537, 0.3352, 0.4837], ["O", 0.777, 0.2125, 0.8414], ["O", 0.1877, 0.4161, 0.5707], ["N", 0.2845, 0.9951, 0.7455], ["O", 0.7019, 0.2753, 0.3131], ["O", 0.8548, 0.921, 0.3974], ["O", 0.8233, 0.4943, 0.8294], ["Mg", 0.1045, 0.615, 0.4776], ["O", 0.3102, 0.2562, 0.8147], ["Be", 0.2821, 0.6375, 0.6555], ["O", 0.0911, 0.0939, 0.5678], ["Mg", 0.4386, 0.3833, 0.6837], ["N", 0.9653, 0.799, 0.2661], ["O", 0.414, 0.2268, 0.3536], ["O", 0.5644, 0.4077, 0.4284], ["O", 0.1194, 0.2588, 0.3855], ["O", 0.3857, 0.7578, 0.6953], ["Mg", 0.6642, 0.1138, 0.5739], ["O", 0.4301, 0.2073, 0.5549], ["Mg", 0.0026, 0.136, 0.7484], ["O", 0.6509, 0.748, 0.7165], ["N", 0.7276, 0.9846, 0.3178], ["Mg", 0.3428, 0.8756, 0.5494], ["O", 0.9093, 0.0679, 0.8204], ["O", 0.8642, 0.3848, 0.7068], ["N", 0.6878, 0.2617, 0.5086], ["Be", 0.5899, 0.3225, 0.537], ["O", 0.5587, 0.0652, 0.7137], ["N", 0.1639, 0.4742, 0.6725], ["Mg", 0.4602, 0.8797, 0.441], ["Be", 0.5867, 0.8223, 0.33], ["Be", 0.0583, 0.821, 0.5137], ["N", 0.3221, 0.7066, 0.5956], ["Be", 0.9348, 0.8416, 0.417], ["N", 0.6857, 0.4976, 0.5487], ["H", 0.9982, 0.7753, 0.232], ["H", 0.7498, 0.0179, 0.2793], ["H", 0.9433, 0.8746, 0.2548], ["H", 0.233, 0.5727, 0.1954], ["H", 0.1938, 0.2861, 0.9206], ["H", 0.5969, 0.5681, 0.8891], ["H", 0.2578, 0.8833, 0.8762], ["H", 0.8823, 0.8489, 0.9277]]}, "structure_after_r2scan": {"lattice_angstrom": [[11.0, 0.0, 0.0], [-5.5, 9.526, 0.0], [0.0, 0.0, 25.091]], "sites_fractional": [["Mo", 0.1157, 0.6202, 0.0682], ["S", 0.7814, 0.2861, 0.006], ["S", 0.7819, 0.2857, 0.1307], ["Mo", 0.2831, 0.9545, 0.0678], ["S", 0.9489, 0.6202, 0.0061], ["S", 0.9498, 0.6196, 0.1309], ["Mo", 0.1152, 0.1198, 0.0687], ["S", 0.7796, 0.7848, 0.0086], ["S", 0.7827, 0.7856, 0.1319], ["Mo", 0.2827, 0.4529, 0.0689], ["S", 0.9469, 0.1172, 0.0065], ["S", 0.9492, 0.1203, 0.1312], ["Mo", 0.4493, 0.7862, 0.0689], ["S", 0.1158, 0.4525, 0.0061], ["S", 0.1129, 0.4507, 0.1294], ["Mo", 0.4497, 0.2858, 0.0693], ["S", 0.1154, 0.9536, 0.0062], ["S", 0.1168, 0.954, 0.1306], ["Mo", 0.6153, 0.6181, 0.0695], ["S", 0.2839, 0.2866, 0.0073], ["S", 0.2823, 0.2859, 0.1313], ["Mo", 0.7817, 0.9527, 0.0698], ["S", 0.4497, 0.6192, 0.0067], ["S", 0.45, 0.6192, 0.1309], ["Mo", 0.6149, 0.1195, 0.0686], ["S", 0.2836, 0.7866, 0.0061], ["S", 0.2827, 0.7895, 0.1301], ["Mo", 0.7828, 0.4531, 0.0687], ["S", 0.4499, 0.121, 0.0059], ["S", 0.4486, 0.1188, 0.1311], ["Mo", 0.9493, 0.7863, 0.0689], ["S", 0.6157, 0.4527, 0.0068], ["S", 0.6162, 0.4518, 0.1317], ["Mo", 0.9474, 0.2847, 0.068], ["S", 0.6161, 0.9526, 0.0068], ["S", 0.6144, 0.9531, 0.1316], ["Mg", 0.4379, 0.1913, 0.8031], ["Be", 0.6258, 0.1156, 0.4766], ["Be", 0.1981, 0.1545, 0.6179], ["O", 0.9096, 0.5435, 0.4414], ["O", 0.1704, 0.5139, 0.3442], ["Be", 0.6157, 0.3344, 0.288], ["Be", 0.4499, 0.8589, 0.6333], ["O", 0.6106, 0.8681, 0.6302], ["Mg", 0.1706, 0.6574, 0.8408], ["Be", 0.2138, 0.4019, 0.6293], ["Be", 0.3066, 0.8964, 0.3326], ["Be", 0.9416, 0.951, 0.8368], ["Mg", 0.2612, 0.3928, 0.3309], ["Be", 0.0882, 0.8433, 0.3157], ["O", 0.0669, 0.0116, 0.7367], ["N", 0.2575, 0.1144, 0.4325], ["N", 0.5936, 0.5846, 0.6402], ["Be", 0.5735, 0.5313, 0.5755], ["Mg", 0.8258, 0.6445, 0.31], ["O", 0.4716, 0.2485, 0.2534], ["Mg", 0.6616, 0.9726, 0.715], ["O", 0.4718, 0.5574, 0.5399], ["Be", 0.5006, 0.9217, 0.8191], ["Be", 0.6005, 0.7339, 0.6561], ["O", 0.0385, 0.4615, 0.8584], ["O", 0.7021, 0.7401, 0.3345], ["Mg", 0.8632, 0.3376, 0.4539], ["N", 0.2012, 0.8316, 0.4936], ["O", 0.0963, 0.6632, 0.7671], ["Be", 0.8068, 0.9031, 0.336], ["Be", 0.6799, 0.6277, 0.6955], ["Mg", 0.666, 0.2666, 0.6957], ["N", 0.0009, 0.7801, 0.3741], ["Be", 0.0451, 0.9287, 0.6083], ["O", 0.686, 0.7008, 0.452], ["O", 0.8769, 0.8025, 0.7993], ["Mg", 0.2852, 0.8185, 0.7469], ["O", 0.167, 0.8172, 0.8811], ["Be", 0.1921, 0.5704, 0.5739], ["O", 0.9004, 0.2959, 0.3767], ["O", 0.342, 0.6142, 0.4529], ["O", 0.4618, 0.7207, 0.2921], ["Be", 0.0299, 0.662, 0.5866], ["O", 0.1344, 0.2316, 0.8956], ["O", 0.4421, 0.9961, 0.2955], ["O", 0.94, 0.5354, 0.3331], ["Be", 0.8489, 0.369, 0.3373], ["O", 0.6439, 0.9456, 0.7969], ["Be", 0.3181, 0.4384, 0.535], ["N", 0.131, 0.3471, 0.7708], ["Be", 0.1884, 0.0151, 0.7017], ["Be", 0.282, 0.1181, 0.3702], ["O", 0.4609, 0.0048, 0.6078], ["O", 0.8737, 0.1834, 0.5887], ["O", 0.8056, 0.6134, 0.7142], ["Mg", 0.4909, 0.2155, 0.4284], ["Be", 0.4716, 0.3892, 0.2651], ["Be", 0.6873, 0.7871, 0.4028], ["Mg", 0.6275, 0.092, 0.3383], ["O", 0.5664, 0.8185, 0.3883], ["O", 0.5778, 0.098, 0.4163], ["Mg", 0.3584, 0.8088, 0.2569], ["Be", 0.8668, 0.5306, 0.683], ["N", 0.6168, 0.4792, 0.3041], ["O", 0.023, 0.7967, 0.5727], ["O", 0.05, 0.5556, 0.5523], ["Be", 0.0732, 0.886, 0.8805], ["O", 0.8611, 0.0942, 0.6942], ["Mg", 0.9297, 0.2817, 0.6576], ["Mg", 0.9153, 0.1279, 0.3997], ["O", 0.3872, 0.4859, 0.743], ["Be", 0.2313, 0.434, 0.721], ["O", 0.1868, 0.02, 0.6423], ["Be", 0.627, 0.187, 0.8519], ["Mg", 0.1951, 0.8974, 0.4213], ["Be", 0.2867, 0.3679, 0.7853], ["O", 0.8674, 0.1296, 0.476], ["Mg", 0.8138, 0.6787, 0.6019], ["Be", 0.2021, 0.1769, 0.8554], ["O", 0.1843, 0.7571, 0.2981], ["O", 0.5882, 0.3033, 0.8546], ["O", 0.6615, 0.5879, 0.8584], ["O", 0.372, 0.767, 0.8091], ["O", 0.4449, 0.5116, 0.3671], ["Be", 0.1047, 0.6039, 0.3214], ["Mg", 0.8748, 0.857, 0.7196], ["O", 0.4946, 0.2641, 0.7205], ["O", 0.2631, 0.2983, 0.646], ["Be", 0.5206, 0.4017, 0.3656], ["O", 0.32, 0.8339, 0.386], ["Mg", 0.5338, 0.7667, 0.5505], ["Mg", 0.0286, 0.2851, 0.8451], ["Be", 0.953, 0.6213, 0.3885], ["N", 0.9128, 0.8506, 0.8931], ["Be", 0.6857, 0.4563, 0.8497], ["Be", 0.7723, 0.0744, 0.8212], ["Mg", 0.0284, 0.2243, 0.5326], ["Mg", 0.8162, 0.4204, 0.5705], ["Be", 0.5739, 0.5884, 0.3273], ["Be", 0.439, 0.097, 0.7192], ["Be", 0.7998, 0.8069, 0.4929], ["O", 0.3621, 0.4397, 0.2617], ["Mg", 0.8279, 0.989, 0.613], ["Mg", 0.0517, 0.4771, 0.7424], ["O", 0.4927, 0.0467, 0.8415], ["Mg", 0.4801, 0.5333, 0.4532], ["Be", 0.8831, 0.4009, 0.8478], ["Be", 0.0672, 0.3885, 0.3878], ["O", 0.2858, 0.6244, 0.2224], ["Mg", 0.9157, 0.6489, 0.7799], ["O", 0.9128, 0.5754, 0.6272], ["O", 0.9486, 0.8383, 0.477], ["Be", 0.1648, 0.0054, 0.7806], ["O", 0.76, 0.8792, 0.5362], ["Be", 0.3799, 0.5866, 0.2562], ["Mg", 0.2642, 0.157, 0.5133], ["Be", 0.7429, 0.9944, 0.5026], ["O", 0.1286, 0.0167, 0.8404], ["Be", 0.8024, 0.7338, 0.8535], ["O", 0.8976, 0.868, 0.6399], ["O", 0.2314, 0.9994, 0.3274], ["Mg", 0.3606, 0.6662, 0.3756], ["N", 0.5789, 0.9634, 0.5089], ["Be", 0.224, 0.4617, 0.4611], ["Be", 0.2133, 0.2389, 0.4312], ["Mg", 0.4714, 0.6975, 0.7578], ["O", 0.656, 0.2647, 0.6182], ["O", 0.076, 0.4333, 0.4499], ["Mg", 0.7396, 0.5409, 0.4675], ["Be", 0.4009, 0.1223, 0.2951], ["Be", 0.4941, 0.1596, 0.6016], ["N", 0.2581, 0.3402, 0.4831], ["O", 0.7871, 0.2232, 0.8427], ["O", 0.1926, 0.4243, 0.57], ["N", 0.289, 0.0054, 0.7481], ["O", 0.7108, 0.2824, 0.3086], ["O", 0.8611, 0.9283, 0.394], ["O", 0.8354, 0.5066, 0.8334], ["Mg", 0.1066, 0.6209, 0.4765], ["O", 0.3181, 0.2719, 0.8185], ["Be", 0.2879, 0.6479, 0.6551], ["O", 0.102, 0.0997, 0.5675], ["Mg", 0.4453, 0.3927, 0.6834], ["N", 0.9741, 0.8072, 0.2634], ["O", 0.4284, 0.2329, 0.3508], ["O", 0.5732, 0.4174, 0.4251], ["O", 0.1268, 0.2653, 0.3843], ["O", 0.391, 0.7667, 0.6956], ["Mg", 0.6704, 0.1211, 0.5713], ["O", 0.4384, 0.2201, 0.557], ["Mg", 0.0055, 0.1474, 0.7476], ["O", 0.6582, 0.7576, 0.7167], ["N", 0.7355, 0.9885, 0.3123], ["Mg", 0.352, 0.8846, 0.547], ["O", 0.9163, 0.0769, 0.8208], ["O", 0.868, 0.3973, 0.7052], ["N", 0.6899, 0.2682, 0.5059], ["Be", 0.5952, 0.3319, 0.5353], ["O", 0.5613, 0.0716, 0.7152], ["N", 0.1701, 0.4832, 0.6724], ["Mg", 0.4741, 0.8895, 0.4369], ["Be", 0.5956, 0.8259, 0.3248], ["Be", 0.0633, 0.8316, 0.5124], ["N", 0.328, 0.7159, 0.595], ["Be", 0.9423, 0.8506, 0.4144], ["N", 0.6921, 0.5073, 0.5471], ["H", 0.0124, 0.7864, 0.2299], ["H", 0.7578, 0.0215, 0.2737], ["H", 0.95, 0.8811, 0.2515], ["H", 0.2039, 0.5543, 0.2042], ["H", 0.2005, 0.3073, 0.9177], ["H", 0.5889, 0.5745, 0.8829], ["H", 0.2639, 0.8914, 0.8754], ["H", 0.8884, 0.8675, 0.9299]]}, "definitions": "The barrier for holes is the channel's valence edge less the insulator's, and that for electrons is the insulator's conduction edge less the channel's. By our own rule, the glass's valence edge passes over one filled level for every 20 anions, which in oxides usually puts it 0.2 to 0.7 eV under the highest, and with nitrogen can put it further. Its conduction edge passes over up to as many empty levels that are spread over fewer than ten atoms.", "run_times": ["r²SCAN and HSE06 on the channel in our DFT code, 2 runs (3 to 12 atoms): 8 to 30 s each on 16 vCPUs (AMD EPYC, Intel Xeon).", "melt, quench and vibrations of the glass with PET-MAD, 6 runs (147 atoms): 3,149 to 3,360 s each on 4 vCPUs (AMD EPYC).", "r²SCAN relaxation of the glass in our DFT code, 6 runs (147 atoms): 102 to 812 s each on 16 vCPUs (AMD EPYC, Intel Xeon).", "levels of the glass in our DFT code, once with HSE06 and twice with dielectric-dependent PBE0, 6 runs (147 atoms): 258 to 689 s each on 16 vCPUs (AMD EPYC, Intel Xeon).", "melt and quench of the film with PET-MAD, 16 runs (174 atoms): 2,611 to 4,003 s each on 4 vCPUs (AMD EPYC).", "relaxation of the sheet on the film with PET-MAD and D3, 16 runs (210 atoms): 623 to 987 s each on 4 vCPUs (AMD EPYC).", "r²SCAN+rVV10 relaxation of the stack in our DFT code, 16 runs (210 atoms): 82 to 425 s each on 16 vCPUs (AMD EPYC, Intel Xeon)."]}